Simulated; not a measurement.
{"formula": "Mg2UNb3N6", "space_group": "C2/m", "property": "magnetic ground state among collinear orders", "method": {"name": "r²SCAN", "program": "dft", "known_error": "On compounds of Ce, Yb and the actinides in our tests, it told rightly whether a magnet has a net moment or is an antiferromagnet in 29 of 41, and gave moments to 30 of 43 that have no magnetic order. Its competing phases and elements may have used any of our builds. Put on one zero, their energies agreed within 0.13 meV per atom in nine of ten, but about one magnetic run in fifty ended in another state."}, "notes": ["The moments are spins alone, and a site's is that within a sphere whose radius is about 0.4 of its atom's shortest bond.", "The values with spin–orbit coupling rest on a further run, with no atom moved and the spins started along c. All the others leave it out. A small change in an actinide's spin doesn't show that the coupling matters little.", "A partly filled 5f shell has several states in r²SCAN, and a calculation can end in one that is up to 0.1 eV per atom above the lowest, with another gap and another ranking of the magnetic orders. In our tests, r²SCAN's volumes for metals with moments on uranium ran from 4% too small to 7% too large. In our tests against measurement, r²SCAN bound U₂N₃ too strongly, by 0.12 to 0.15 eV per atom, though it had UN's formation energy right.", "The moments on uranium are the spins alone, without the orbital moment, which opposes the spin and is usually as large or larger. The real moments on uranium, and their order, may be quite different, and in many such metals they vanish.", "DFT can miss strong correlation in the 5f bands of uranium, so the real states at the Fermi level may be quite different.", "r²SCAN can give a metal moments that are too large, or that the real one lacks, and can choose the wrong order."], "caution": "Some of these results are doubtful; see the notes after them.", "values": {"magnetic_order": "antiferromagnetic", "kind_of_order_is_decided_in_this_method": true, "net_moment_μB_per_formula_unit": 0.0, "site_moments_μB": {"U": [0.88, -0.88]}, "with_spin_orbit": {"sizes_of_spin_moments_μB": {"U": 0.78}}, "without_it_on_the_same_k_points": {"sizes_of_spin_moments_μB": {"U": 0.88}}, "list_of_orders": [{"order": "the ground state's order (spins opposed in none of the U–U pairs at 5.39 Å, none at 5.43 Å and all at 5.57 Å)", "energy_meV_per_magnetic_atom": -8.7}, {"order": "spins opposed in none of the U–U pairs at 5.39 Å, all at 5.43 Å and all at 5.57 Å", "energy_meV_per_magnetic_atom": -4.6}, {"order": "spins opposed in all of the U–U pairs at 5.39 Å, half at 5.43 Å and none at 5.57 Å", "energy_meV_per_magnetic_atom": -3.9}, {"order": "spins opposed in all of the U–U pairs at 5.39 Å, half at 5.43 Å and all at 5.57 Å", "energy_meV_per_magnetic_atom": -3.4}, {"order": "parallel spins", "energy_meV_per_magnetic_atom": 0}]}, "structure": {"cell": {"a": 5.392, "b": 9.424, "c": 5.565, "beta": 108.67}, "sites": [["Mg", "4g", 0, 0.3344, 0], ["U", "2a", 0, 0, 0], ["Nb", "2d", 0, 0.5, 0.5], ["Nb", "4h", 0, 0.1824, 0.5], ["N", "4i", 0.2522, 0, 0.7371], ["N", "8j", 0.2443, 0.3303, 0.7522]], "relaxed_in": "r²SCAN", "starting_structure": "a calculated one from the Alexandria database"}, "ground_state": {"method": "r²SCAN", "program": "dft", "energy_above_hull_meV_per_atom": 48}, "notes_on_the_results": {"notes": ["By their coarse meshes of k-points, the list's energies can be several meV off.", "Spins are parallel out to 5.43 Å, and opposed in all of the U–U pairs at 5.57 Å and in all at 6.39 Å. The spins form alternating (001) layers, 5.3 Å apart.", "This is the lowest state found from seven collinear starts. The list's distances and energies, per U, are from rougher runs with fewer k-points, on the structure relaxed from parallel spins. With the full k-points, and relaxed only where that promised a gain, this state lies 8.4 meV per U below parallel spins. Relaxing this order promised next to no gain, so its structure is the one to which the parallel start relaxed. The list leaves out further states, from +0.7 up."]}}